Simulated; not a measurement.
{"formula": "ZnInON", "space_group": "Pca2_1", "property": "second-order optical susceptibility", "method": {"name": "r²SCAN perturbation theory to third order, for the electrons at low frequency with the ions held", "program": "The DFT code, with our own scripts for the figures over directions", "known_error": "The error of these figures isn't known, since our tests against measurement counted no such run."}, "notes": ["The response has local fields but no excitons, and keeps r²SCAN's own gap, which is about 0.5 eV on its k-mesh, though a mesh can miss the band edges.", "r²SCAN can make the gap of an oxide of Zn far too narrow and the electrons' response too large, as in our tests it made ZnO's d₃₃ three times what Zu et al. (arXiv:2304.14532) measured.", "The remaining notes are on the crystal's structure and ground state.", "The gap of an oxide of Zn, Cd, In or tetravalent Sn in r²SCAN is often half the real one."], "caution": "Some of these results are doubtful; see the notes after them.", "values": {"powder_d_pm_per_V": null, "largest_d_with_pump_and_harmonic_polarised_alike_pm_per_V": null}, "structure": {"cell": {"a": 5.875, "b": 6.817, "c": 5.464}, "sites": [["Zn", "4a", 0.0842, 0.1222, 0], ["In", "4a", 0.0801, 0.6324, 0.0019], ["O", "4a", 0.0925, 0.1096, 0.6263], ["N", "4a", 0.0721, 0.6387, 0.6116]], "relaxed_in": "r²SCAN", "starting_structure": "a calculated one from the Open Quantum Materials Database"}, "ground_state": {"method": "r²SCAN", "program": "dft", "energy_above_hull_meV_per_atom": 33, "magnetic_order": "none"}, "notes_on_the_results": {"notes": ["This run failed a check, so its figures are only in these notes, as calculated, and aren't given as values. In r²SCAN the least direct gap is only 0.52 eV, under our limit of 0.7 eV, below which a response of third order depends strongly on the gap, and may not be converged.", "d = χ⁽²⁾/2 in pm/V, with x, y and z along a, b and c: d₃₃ = +67.0, d₃₁ = −24.9, d₃₂ = −24.7, and symmetry gives the rest.", "Kurtz and Perry's root mean square over orientations, as for a powder, is 31.5 pm/V. With the pump and its harmonic polarised alike, d reaches 67.0 pm/V, along c.", "The electrons' refractive index at low frequency is 2.611 for light polarised along a, 2.505 along b and 2.681 along c. Miller's ratio, the powder's d over the cube of the mean susceptibility of 5.76, is 0.165 pm/V. The run bounds its own numerical error at 0.04 pm/V in an entry of d."]}, "run_times": {"this_property": ["r²SCAN DFPT Raman tensors and χ⁽²⁾ with their ground state (16 atoms, 80 k-points, 630-point k-mesh for the density and further k-points of its own for the field's response): 14 min on 16 vCPUs (AMD EPYC)."]}}